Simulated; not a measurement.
{"formula": "CsAg3ZrSe4", "space_group": "P-43m", "property": "Bader charges", "method": {"name": "r²SCAN+rVV10, with Bader's analysis of the density", "program": "our DFT code", "known_error": "In our tests on over 100 crystals, our DFT code's and VASP's mean charges of an element differed by 0.01 e in the median, and by about 0.3 e at most, in perchlorates, where our DFT code's match a calculation with all the electrons."}, "notes": ["A Bader charge is not an oxidation state: in a salt it's usually smaller, and in an alloy it also counts how the atoms share the space.", "Our own script averages the atoms' charges, and gives any maximum of the density on a bond between two like atoms of a non-metal or metalloid to those atoms.", "The remaining notes are on the crystal's structure and ground state.", "r²SCAN+rVV10 puts Cu's and Ag's filled d levels too high, so such a compound's gap is typically 0.6 to 1.1 eV too narrow, and can close."], "values": {"mean_charges_e": {"Cs": 0.81, "Ag": 0.29, "Zr": 1.88, "Se": -0.89}, "mean_basin_volumes_Å3": {"Cs": 40.5, "Ag": 27.5, "Zr": 14.9, "Se": 36.8}}, "structure": {"cell": {"a": 6.627}, "sites": [["Cs", "1a", 0, 0, 0], ["Ag", "3c", 0, 0.5, 0.5], ["Zr", "1b", 0.5, 0.5, 0.5], ["Se", "4e", 0.2813, 0.2813, 0.2813]], "relaxed_in": "r²SCAN+rVV10", "starting_structure": "a calculated one from the Open Quantum Materials Database"}, "ground_state": {"method": "r²SCAN+rVV10", "program": "our DFT code", "energy_above_hull_meV_per_atom": 134, "magnetic_order": "none"}, "notes_on_the_results": {"notes": ["The basins leave out 2% of the cell, where the density is under 0.001 electrons per bohr³."]}, "run_times": {"this_property": ["Our DFT code, r²SCAN+rVV10 single point with Bader charges (9 atoms, 128 k-points): 20 s on 4 vCPUs (Intel Xeon)."]}}